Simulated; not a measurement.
{"formula": "Sc5NiCu4", "space_group": "P4/mmm", "property": "surface energy and work function", "of": {"face": "(1 0 0)", "terminations": ["5 Sc, with NiCu4 at 1.61 Å beneath it as cut", "NiCu4, with 5 Sc at 1.61 Å beneath it as cut"]}, "method": {"name": "r²SCAN on a slab", "program": "dft", "known_error": "In our r²SCAN tests, work functions were 0.2 eV too low on average and up to 0.7 (37 faces of 16 crystals), and five elements' mean surface energies within 21% of measurement; compounds' are untested."}, "notes": ["The slab has no spin, so any moment that Ni would take up at the face is left out.", "The surface stress is rough: in our test on one face of a metal, it went from 0.8 to 1.9 N/m with the mesh and the thickness.", "The slab's two sides differ, so its energy and stress are their means, and any pair of numbers is in the order of the terminations.", "The slab is bare and stoichiometric. A learned potential (PET-OMat) chose its cut and starting positions, from which r²SCAN relaxed it, with its middle held. A reconstruction may have been missed, and no other thickness was tried."], "structure": {"cell": {"a": 3.216, "c": 16.119}, "sites": [["Sc", "1a", 0, 0, 0], ["Sc", "2g", 0, 0, 0.202], ["Sc", "2g", 0, 0, 0.4047], ["Ni", "1d", 0.5, 0.5, 0.5], ["Cu", "2h", 0.5, 0.5, 0.0998], ["Cu", "2h", 0.5, 0.5, 0.3037]], "relaxed_in": "r²SCAN", "starting_structure": "a calculated one from the Open Quantum Materials Database", "slab": {"atoms": 40, "thickness_A": 12.9, "surface_cell": {"a": 3.22, "b": 16.12, "gamma": 90.0}}}, "values": {"mean_surface_energy_J_per_m2": 1.75, "work_function_eV": [3.43, 4.24], "mean_tensile_surface_stress_averaged_over_directions_N_per_m": 1.0, "outer_atoms_move_out_from_slab_middle_A": [{"Sc": -0.08}, {"Ni": -0.34, "Cu": -0.08}]}, "ground_state": {"method": "r²SCAN", "program": "dft", "energy_above_hull_meV_per_atom": 2, "magnetic_order": "none"}, "notes_on_the_results": {"notes": ["The cut breaks 30.9 Sc–Cu (2.79 to 2.81 Å), 9.6 Sc–Sc (3.22 Å), 7.7 Cu–Cu (3.22 Å), 7.7 Sc–Ni (2.74 Å) and 1.9 Ni–Ni (3.22 Å) bonds per nm², for the two new faces together."]}, "run_times": {"this_property": ["The learned potential PET-OMat, first guess at the structure, which DFT may not use (10 atoms): 17 s on 4 vCPUs (Intel Xeon).", "The learned potential PET-OMat, screening and relaxations of candidate slabs, 4 runs (at most 112 atoms): from 23 s (1 face) to 2.8 min (15 faces) on 16 vCPUs, summing to 4.2 min.", "r²SCAN relaxation in a fixed cell, 3 runs (cell with vacuum): from 24 s (10 atoms, 144 k-points, 4 steps) to 94 s (40 atoms, 36 k-points, 5 steps) on 16 vCPUs (Intel Xeon), summing to 2.8 min.", "r²SCAN single point, 5 runs: from 12 s (10 atoms, 1,445 k-points) to 1.9 min (40 atoms, 68 k-points, cell with vacuum) on 16 vCPUs (Intel Xeon), summing to 4.1 min.", "r²SCAN single point (10 atoms, 289 k-points, cell with vacuum): 33 s on 4 vCPUs (Intel Xeon).", "Together these used 3.0 vCPU-hours.", "These runs were for 3 cuts of its faces together."]}}